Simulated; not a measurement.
{"formula": "Sc6Zn5Ga", "space_group": "Cmmm", "property": "optical response and colour of a metal", "method": {"name": "r²SCAN", "program": "dft", "known_error": "In our tests on 21 metals, its reflectance near 633 nm missed the measured one by 4 percentage points in the median, but by 19 to 28 in copper, TiN and AuAl₂, and in an earlier test by 38 in VN."}, "notes": ["The spectrum is that of independent particles, without local fields or spin–orbit coupling. The free electrons' damping isn't calculated, but taken as 0.1 eV. The transitions between bands are smeared by 0.1 eV, and their lifetimes, which would smooth peaks and dips, are left out.", "A reflectance is a flat surface's at normal incidence, and the colour is that of its mirror reflection in daylight. They and ε are means over polarisations. The film is free-standing and has that mean ε, and the sunlight is AM1.5G. The sphere is far smaller than the wavelength, and a value for a range is a mean over photon energy.", "The lowest plasmon is taken as the first energy at which ε₁ rises through zero with an ε₂ under 2, or under 5 if that zero is sharp. The strongest peak of energy loss can lie far higher. Over 8 eV ε₁ often grazes zero, so the plasmon can be many eV wide, and another zero could have counted. Its energy hasn't been tested against measurement."], "structure": {"cell": {"a": 4.713, "b": 14.148, "c": 6.654}, "sites": [["Sc", "4k", 0, 0, 0.2497], ["Sc", "8n", 0, 0.3332, 0.2487], ["Zn", "2b", 0.5, 0, 0], ["Zn", "4i", 0, 0.1662, 0], ["Zn", "4j", 0, 0.1703, 0.5], ["Ga", "2c", 0.5, 0, 0.5]], "relaxed_in": "r²SCAN", "starting_structure": "a guess, made by putting other elements into another crystal's structure, and relaxing or resizing it with learned potentials"}, "values": {"unscreened_plasma_energy_of_free_electrons_eV": 3.78, "least_unscreened_plasma_energy_over_polarisations_eV": 3.61, "polarisation_of_plasmon_and_onset": "none, as they are those of the mean ε", "lowest_plasmon_eV": 13.54, "interband_onset_eV": null, "reflectance_percent": {"450 nm": 47, "550 nm": 50, "633 nm": 53, "650 nm": 53}, "permittivity_at_633_nm": {"ε1": 1.5, "ε2": 20}, "interband_ε2": {"0.5 eV": 6.7, "0.75 eV": 3.0, "1 eV": 5.7, "1.25 eV": 16, "1.5 eV": 26, "2 eV": 19, "3 eV": 13, "5 eV": 7.8}, "colour_CIELAB": {"L*": 76, "a*": 2, "b*": 3, "C*": 4}, "sunlight_absorbed_by_an_opaque_piece_percent": 48, "daylight_through_a_10_nm_film_percent": 27, "width_of_hyperbolic_range_eV": 0.0, "absorption_of_a_small_sphere_in_water_um2_per_um3": {"400 to 700 nm": 16, "700 to 1350 nm": 5.0}, "mean_interband_ε2_from_800_to_2500_nm": 11}, "ground_state": {"method": "r²SCAN", "program": "dft", "energy_above_hull_meV_per_atom": 0, "magnetic_order": "none"}, "notes_on_the_results": {"notes": ["The free electrons' plasma energy is 3.78 eV (3.9 along a, 3.8 along b and 3.6 along c). The mean ε₁ first rises through zero at 0.91 eV, but with an ε₂ of 5.9 that is too damped to count as a plasmon. The lowest zero that is sharp, or has little loss, is the plasmon at 13.54 eV.", "Up to 8 eV, the mean ε₂ of the transitions between bands has local peaks of 26 at 1.5 eV and 12 at 6.0 eV. It is already over 1 at 0.3 eV, the lowest energy that is looked at, so no onset is given. A clear window, in which it stays under 1 just above the plasmon, is looked for only where the plasmon lies under 5 eV.", "Between 0.5 and 5 eV, a small sphere of it in water absorbs with its most prominent peak at 0.87 eV, where its cross-section for each volume is 16 μm² per μm³ and ε is −3.3 + 5.3i for the polarisation that absorbs most. By 5 eV that cross-section has risen further, to 61. The sphere's plasmon needs ε₁ near −3.5 and a small ε₂.", "From 4.53 eV to 4.83 eV, ε₁ is negative for one polarisation and positive for another, and that is the widest of several such stretches. But to count as hyperbolic it has to be larger in size than ε₂ in both, and no such range is 0.05 eV wide. Within that stretch it comes nearest at 4.68 eV, where ε is 0.29 + 8.0i along a, −0.10 + 7.9i along b and −0.43 + 8.2i along c."]}, "run_times": {"this_property": ["r²SCAN single point with independent-particle optics (12 atoms, 270 k-points, 135-point k-mesh for the optics, 167 bands, k·p interpolation between the k-points): 2.1 min on 4 vCPUs (AMD EPYC)."]}}